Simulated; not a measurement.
{"formula": "Cd2Sn2As3P", "space_group": "C2", "property": "surface energy and band edges", "of": {"face": "(0 0 1)", "terminations": ["Cd, with As at 0.59 Å beneath it as cut", "As, with Cd at 0.76 Å beneath it as cut"]}, "method": {"name": "r²SCAN+rVV10 on a slab", "program": "dft"}, "notes": ["The cut breaks 7.4 Cd–As (2.65 Å) and 2.5 Sn–As (2.61 Å) bonds per nm², for the two new faces together.", "The slab's two sides differ, so its energy and stress are their means, and any pair of numbers is in the order of the terminations.", "The slab is bare and stoichiometric. A learned potential (PET-OMat) chose its cut.", "The values leave out spin–orbit coupling."], "caution": "Some of these results are doubtful; see the notes after them.", "structure": {"cell": {"a": 13.291, "b": 6.078, "c": 6.041, "beta": 116.77}, "sites": [["Cd", "4c", 0.1203, 0, 0.8598], ["Sn", "4c", 0.1243, 0.4888, 0.3771], ["As", "2a", 0, 0.7384, 0], ["As", "4c", 0.2503, 0.7401, 0.7495], ["P", "2b", 0, 0.2547, 0.5]], "relaxed_in": "r²SCAN+rVV10", "starting_structure": "a calculated one from the Open Quantum Materials Database", "slab": {"atoms": 32, "thickness_A": 21.6, "surface_cell": {"a": 6.08, "b": 7.31, "gamma": 114.6}}}, "values": {"mean_surface_energy_J_per_m2": null, "ionisation_energy_eV": null, "electron_affinity_eV": null}, "ground_state": {"method": "r²SCAN+rVV10", "program": "dft", "energy_above_hull_meV_per_atom": 2, "magnetic_order": "none"}, "notes_on_the_results": {"notes": ["As cut, the slab seems to have an electric field inside, from a polar cut or from charge that passes between its sides, and it wasn't relaxed. Another termination of this face needn't have one. Such a field tilts a slab's levels, and makes its energy depend on its thickness. So its figures are unreliable, and none is given as a value.", "The remaining notes are on the crystal's structure and ground state.", "In r²SCAN+rVV10, a gap as narrow as this crystal's is often half the real one, or less."], "on_the_method": {"known_error": "None applies, since it gives no value."}}, "run_times": {"this_property": ["The learned potential PET-OMat, first guess at the structure, which DFT may not use (8 atoms): 6 s on 4 vCPUs (Intel Xeon).", "The learned potential PET-OMat, screening and relaxations of candidate slabs, 3 runs (at most 128 atoms): from 65 s (1 face) to 6.7 min (15 faces) on 16 vCPUs (AMD EPYC), summing to 9.0 min.", "r²SCAN+rVV10 single point, 10 runs: from 33 s (8 atoms, 140 k-points) to 4.4 min (16 atoms, 480 k-points) on 4 vCPUs, summing to 18 min.", "r²SCAN+rVV10 single point, 17 runs: from 35 s (48 atoms, 6 k-points, cell with vacuum) to 4.6 min (64 atoms, 40 k-points, cell with vacuum) on 16 vCPUs (AMD EPYC), summing to 32 min.", "r²SCAN+rVV10 relaxation in a fixed cell, 7 runs (cell with vacuum): from 90 s (48 atoms, 8 k-points, 7 steps) to 5.5 min (64 atoms, 20 k-points, 6 steps) on 16 vCPUs (AMD EPYC), summing to 17 min.", "HSE06 single point (8 atoms, 75 k-points): 19 s on 16 vCPUs (AMD EPYC).", "HSE06 single point with band energies (8 atoms, 75 k-points, bands at 5 k-points): 31 s on 16 vCPUs (AMD EPYC).", "r²SCAN+rVV10 single point with band energies, 2 runs (8 atoms, bands at 1 k-point): 16 s (75 k-points) and 31 s (5×5×5 k-mesh) on 4 vCPUs.", "r²SCAN+rVV10 single point with band energies, 2 runs (64 atoms, 15 k-points, bands at 14 k-points, cell with vacuum): 2.1 to 3.4 min each on 16 vCPUs (AMD EPYC).", "HSE06 single point, 3 runs (48 atoms, 6 k-points, cell with vacuum): 39 to 95 min each on 32 vCPUs (AMD EPYC), summing to 2.9 h.", "Together these used 113 vCPU-hours.", "These runs were for 6 cuts of its faces together."]}}